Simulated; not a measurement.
{"formula": "PbC2O4·2H2O", "space_group": "Pnma", "property": "surface energy and band edges", "of": {"face": "(0 1 1)", "termination": "H (out of OH), with O (out of OH) at 0.16 Å and H at 0.68 Å beneath it as cut"}, "method": {"name": "r²SCAN+rVV10 on a slab, with HSE06 for the band edges that are marked so", "program": "dft", "known_error": "In our tests on ten faces, ionisation energies were on average 0.4 eV off in HSE06 and 0.8 in r²SCAN, and up to 1.1 and 1.7 too low (MgO), and seven faces' affinities 0.3 and 0.4 eV off on average, and up to 0.9 and 1.2; the surface energy is untested."}, "notes": ["The cut isn't flat, but goes round some atoms.", "The cut breaks 7.9 Pb–O (2.70 to 2.75 Å) bonds per nm², besides 4.0 H···O (1.86 Å) hydrogen bonds, for the two new faces together.", "The slab is bare and stoichiometric. A learned potential (PET-OMat) chose its cut and starting positions, from which r²SCAN+rVV10 relaxed it, with its middle held. A reconstruction may have been missed.", "The remaining notes are on the crystal's structure and ground state.", "The gap in r²SCAN+rVV10 is typically 20 to 30% too narrow, by our tests."], "caution": "Some of these results are doubtful; see the notes after them.", "values": {"surface_energy_J_per_m2": null, "ionisation_energy_eV": 6.02, "electron_affinity_eV": 2.74, "ionisation_energy_hse06_eV": 6.53, "electron_affinity_hse06_eV": 2.21, "gap_at_face_eV": 3.28, "tensile_surface_stress_averaged_over_directions_N_per_m": 0.4, "outer_atoms_move_out_from_slab_middle_A": {"H": -0.71}}, "structure": {"cell": {"a": 9.454, "b": 7.719, "c": 7.426}, "sites": [["Pb", "4c", 0.099, 0.25, 0.0443], ["H", "8d", 0.1034, 0.6515, 0.672], ["H", "8d", 0.1645, 0.1494, 0.4564], ["C", "8d", 0.1304, 0.6493, 0.2744], ["O", "4c", 0.1154, 0.25, 0.5052], ["O", "4c", 0.3627, 0.25, 0.2405], ["O", "8d", 0.0486, 0.5746, 0.1655], ["O", "8d", 0.2105, 0.5737, 0.3833]], "relaxed_in": "r²SCAN+rVV10", "starting_structure": "a calculated one from the Materials Project", "slab": {"atoms": 156, "thickness_A": 16.1, "surface_cell": {"a": 9.45, "b": 10.71, "gamma": 90.0}}}, "ground_state": {"method": "r²SCAN+rVV10", "program": "dft", "energy_above_hull_meV_per_atom": 55, "magnetic_order": "none"}, "notes_on_the_results": {"notes": ["Relaxed in a learned potential, the crystal would itself distort in this face's cell. That may have lowered the surface energy by up to 0.13 J/m², so it isn't given as a value. The slab's free planes may have distorted too, so its other values are less sure.", "The values leave out spin–orbit coupling, which takes the crystal's gap from 3.28 to 3.23 eV, and can move both band edges."]}, "run_times": {"this_property": ["The learned potential PET-OMat, first guess at the structure, which DFT may not use (52 atoms): 12 s on 4 vCPUs (Intel Xeon).", "The learned potential PET-OMat, screening and relaxations of candidate slabs, 4 runs: from 7.0 min (at most 128 atoms, 1 face) to 22 min (at most 200 atoms, 4 faces) on 16 vCPUs (AMD EPYC), summing to 54 min.", "r²SCAN+rVV10 relaxation in a fixed cell, 8 runs (cell with vacuum): from 33 s (104 atoms, 9 k-points, 8 steps) to 3.1 min (156 atoms, 6 k-points, 12 steps) on 16 vCPUs, summing to 9.6 min.", "r²SCAN+rVV10 single point, 15 runs: from 7 s (52 atoms, 3×3×3 k-mesh) to 57 s (104 atoms, 9 k-points, cell with vacuum) on 16 vCPUs, summing to 5.3 min.", "r²SCAN+rVV10 single point with band energies, 5 runs: from 6 s (52 atoms, 3×3×3 k-mesh, bands at 1 k-point) to 2.4 min (156 atoms, 9 k-points, bands at 16 k-points, cell with vacuum) on 16 vCPUs, summing to 5.2 min.", "r²SCAN+rVV10 single point with band energies (52 atoms, 12 k-points, bands at 1 k-point): 12 s on 4 vCPUs (AMD EPYC).", "HSE06 single point with band energies (52 atoms, 12 k-points, bands at 1 k-point): 17 s on 16 vCPUs (AMD EPYC).", "HSE06 single point, 4 runs (104 atoms, 4 k-points, cell with vacuum): 80 s to 3.5 min each on 16 vCPUs, summing to 9.0 min.", "Together these used 22 vCPU-hours.", "These runs were for 4 cuts of its faces together."]}}